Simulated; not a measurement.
{"formula": "ScNi2Cu3", "space_group": "P6/mmm", "property": "plasma frequency and Fermi velocity", "method": {"name": "r²SCAN", "program": "The DFT code and BoltzTraP2 26.3.1", "known_error": "In our tests on 28 metals, its plasma frequencies missed the measured ones by 13% in the median and were mostly too high, most of all in the magnets Fe and FeSn, at 1.7 and 2.6 times the measured."}, "notes": ["BoltzTraP2 interpolated the bands from 480 irreducible k-points. The sums over the Fermi surface are at 300 K, without spin–orbit coupling. The plasma frequency is Drude's, unscreened. All electrons are taken to have one mean free path λ, which isn't calculated. Correlations that make electrons heavier are left out."], "values": {"plasma_frequency_eV": 4.67, "rms_fermi_velocity_1e5_m_per_s": 5.0, "resistivity_times_mean_free_path_1e-16_ohm_m2": 12.6, "lowest_plasma_frequency_eV": 4.54, "highest_plasma_frequency_eV": 4.93, "resistivity_times_mean_free_path_along_best_axis_1e-16_ohm_m2": 10.6, "resistivity_times_mean_free_path_along_worst_axis_1e-16_ohm_m2": 13.9}, "structure": {"cell": {"a": 4.756, "c": 4.012}, "sites": [["Sc", "1a", 0, 0, 0], ["Ni", "2c", "1/3", "2/3", 0], ["Cu", "3g", 0.5, 0, 0.5]], "relaxed_in": "r²SCAN", "starting_structure": "a calculated one from the Alexandria database"}, "ground_state": {"method": "r²SCAN", "program": "dft", "energy_above_hull_meV_per_atom": 49, "magnetic_order": "none"}, "notes_on_the_results": {"notes": ["The plasma frequency is 4.54 eV in the ab plane and 4.93 along c, with a root mean square of 4.67. On their own k-mesh, these sums have 0.44 states per eV and atom at the Fermi level.", "The resistivity times λ is 13.9 × 10⁻¹⁶ Ω m² in the ab plane and 10.6 along c, with a harmonic mean of 12.6."]}, "run_times": {"this_property": ["r²SCAN single point with band energies, 4 runs (6 atoms, 640 k-points): from 12 s (bands at 98 k-points) to 17 s (bands at 320 k-points) on 4 vCPUs (AMD EPYC), summing to 57 s.", "r²SCAN single point with band energies (6 atoms, 640 k-points, bands at 480 k-points): 7 s on 16 vCPUs (AMD EPYC).", "BoltzTraP2, band interpolation and Boltzmann transport, 3 runs (6 atoms, 4 bands): from 8 s (98 irreducible k-points) to 11 s (480 irreducible k-points) on 4 vCPUs (AMD EPYC), summing to 27 s.", "Together these used 7.5 vCPU-minutes."]}}